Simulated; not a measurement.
{"formula": "Sr2MgCrN4", "space_group": "Pmmn", "property": "Seebeck coefficient against doping and temperature", "of": {"carriers": "electrons"}, "method": {"name": "Boltzmann equation at a constant relaxation time, on HSE06's bands with spin–orbit coupling, as our own script fitted them to its levels and r²SCAN's", "program": "The DFT code and BoltzTraP2 26.3.1", "known_error": "In our only tests with gaps over 1 eV in r²SCAN, on three oxides and TiCoSb, whose gaps reach 2.2 eV, it fell short of all 14 measured coefficients, typically by a third."}, "notes": ["BoltzTraP2 interpolated the bands from 186 k-points that symmetry leaves distinct, and misses further points near the edges by about 3 meV.", "Each mass is that of one parabolic band with as many electrons and the same conductivity or Seebeck coefficient.", "The values without an axis are for grains of all orientations side by side.", "While one sign of carrier conducts, the coefficient depends on how the relaxation time changes with energy, and not on its length. The second set of values has scattering in proportion to the density of states, which in doped crystals missed measurements by more, nearly always falling short, and sometimes had the wrong sign.", "The highest power factor is sought among the dopings of 10¹⁷ to 10²¹ per cm³ that give the coefficient the carriers' own sign, and leave the Fermi level within 0.5 eV of the gap.", "Doping only moves the Fermi level in the static crystal's bands, which is crude at 10²¹ per cm³. Phonon drag and polarons are left out, and whether the crystal can be so doped or so heated isn't calculated.", "The remaining notes are on the crystal's structure and ground state.", "The gap in r²SCAN is typically 20 to 30% too narrow, by our tests."], "structure": {"origin_choice": 2, "cell": {"a": 5.724, "b": 6.939, "c": 6.045}, "sites": [["Sr", "4e", 0.25, 0.0023, 0.2391], ["Mg", "2a", 0.25, 0.25, 0.7896], ["Cr", "2b", 0.25, 0.75, 0.8058], ["N", "4e", 0.25, 0.5346, 0.6554], ["N", "4f", 0.5119, 0.25, 0.0185]], "relaxed_in": "r²SCAN", "starting_structure": "a calculated one from the Alexandria database"}, "values": {"net_doping_per_cm3": [1e+18, 1e+19, 1e+20, 1e+21], "seebeck_coefficient_microvolt_per_K": {"300 K": [-568, -370, -180, -42], "600 K": [-646, -448, -252, -81], "900 K": [-690, -492, -295, -113]}, "seebeck_coefficient_with_scattering_by_density_of_states_microvolt_per_K": {"300 K": [-521, -325, -144, -31], "600 K": [-608, -411, -218, -59], "900 K": [-655, -457, -261, -83]}, "seebeck_coefficient_by_axis_microvolt_per_K": {"a": {"300 K": [-573, -376, -186, -45], "600 K": [-653, -455, -259, -84], "900 K": [-696, -497, -300, -114]}, "b": {"300 K": [-570, -372, -182, -40], "600 K": [-646, -448, -252, -78], "900 K": [-688, -490, -292, -107]}, "c": {"300 K": [-536, -338, -146, -6], "600 K": [-600, -402, -206, -76], "900 K": [-665, -467, -274, -157]}}, "conductivity_over_relaxation_time_1e18_per_ohm_m_s": {"300 K": [0.025, 0.25, 2.5, 20], "600 K": [0.023, 0.23, 2.2, 19], "900 K": [0.021, 0.21, 2.0, 18]}, "conductivity_over_relaxation_time_by_axis_1e18_per_ohm_m_s": {"a": {"300 K": [0.035, 0.35, 3.5, 31], "600 K": [0.033, 0.33, 3.3, 30], "900 K": [0.031, 0.31, 3.1, 28]}, "b": {"300 K": [0.033, 0.32, 3.2, 26], "600 K": [0.03, 0.3, 2.9, 24], "900 K": [0.027, 0.27, 2.6, 23]}, "c": {"300 K": [0.0088, 0.086, 0.76, 2.2], "600 K": [0.0057, 0.057, 0.52, 2.4], "900 K": [0.0043, 0.043, 0.41, 2.9]}}, "fermi_level_above_the_conduction_band_bottom_eV": {"300 K": [-0.11, -0.05, 0.03, 0.19], "600 K": [-0.27, -0.15, -0.02, 0.18], "900 K": [-0.45, -0.27, -0.08, 0.17]}, "conductivity_mass_in_electron_masses": {"300 K": [1.1, 1.1, 1.1, 1.4], "600 K": [1.2, 1.2, 1.3, 1.5], "900 K": [1.4, 1.4, 1.4, 1.6]}, "seebeck_mass_in_electron_masses": {"300 K": [1.8, 1.8, 1.7, 1.4], "600 K": [1.6, 1.6, 1.6, 1.4], "900 K": [1.5, 1.5, 1.5, 1.4]}, "highest_power_factor_over_relaxation_time_1e10_W_per_m_K2_s": {"300 K": 8.2, "600 K": 17, "900 K": 26}, "doping_at_that_power_factor_per_cm3": {"300 K": 1e+20, "600 K": 3e+20, "900 K": 5e+20}, "seebeck_coefficient_at_that_power_factor_microvolt_per_K": {"300 K": -154, "600 K": -166, "900 K": -166}, "gap_of_these_bands_eV": 1.97}, "ground_state": {"method": "r²SCAN", "program": "dft", "energy_above_hull_meV_per_atom": 49, "magnetic_order": "none"}, "notes_on_the_results": {"notes": ["The bands are r²SCAN's, corrected by a fit to HSE06's own levels at 50 k-points. Near the edges the fit misses a point that is left out of it by about 9 meV, on average.", "The bands have a gap of 1.97 eV, against a gap of 1.19 eV in r²SCAN with spin–orbit coupling.", "Within 0.3 eV of their bottom, the conduction bands have minima at a point near k = (0, 0, 0.28) (2 valleys). Here k is in the reciprocal axes of the conventional cell. Valleys with a barrier of under 15 meV between them count as one."]}, "run_times": {"this_property": ["r²SCAN+SOC single point with band energies, 6 runs (16 atoms, 36 k-points): from 6 s (bands at 15 k-points) to 80 s (bands at 107 k-points) on 16 vCPUs, summing to 2.5 min.", "Gaussian-process model of a hybrid's correction to the bands, 4 runs: 1 s each on 4 vCPUs (Intel Xeon), summing to 4 s.", "HSE06+SOC single point with band energies, 4 runs (16 atoms, 3×3×3 k-mesh, light settings): from 42 s to 1.9 min (both of those: bands at 9 k-points) on 16 vCPUs, summing to 4.2 min.", "BoltzTraP2, band interpolation and Boltzmann transport (16 atoms, 10 bands, 186 irreducible k-points): 4 s on 4 vCPUs (Intel Xeon).", "BoltzTraP2, band interpolation and search for valleys (16 atoms, 10 bands, 186 irreducible k-points): 2 s on 4 vCPUs (Intel Xeon).", "Together these used 1.8 vCPU-hours."]}}